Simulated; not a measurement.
{"formula": "RbTiCl4", "space_group": "C2/c", "property": "band gap", "method": {"name": "HSE06, without phonons or spin–orbit coupling", "program": "dft", "known_error": "In our tests on 44 magnetic insulators of 3d metals, HSE06 missed the measured gap, mostly an edge of absorption, by 0.7 eV on average, and was usually too wide."}, "notes": ["The least direct gap is taken within one spin.", "Excitations within a partly filled d shell can absorb light far below this gap.", "Coordinates of k are in the reciprocal axes of the conventional cell.", "The remaining notes are on the crystal's structure and ground state.", "r²SCAN+U+rVV10 can choose the wrong magnetic order, or give one to a crystal that really has none.", "A U can give moments to a compound with one d electron that really has none, as it does the metal SrVO₃, and VO₂, whose ions really pair."], "caution": "The crystal's structure or ground state is in some doubt; see the notes after the results.", "structure": {"cell": {"a": 9.697, "b": 13.61, "c": 6.311, "beta": 121.08}, "sites": [["Rb", "4e", 0, 0.1642, 0.25], ["Ti", "4e", 0, 0.5714, 0.25], ["Cl", "8f", 0.1676, 0.4397, 0.2105], ["Cl", "8f", 0.167, 0.3115, 0.724]], "relaxed_in": "r²SCAN+U+rVV10 (U = 1.4 eV on Ti)", "starting_structure": "a calculated one from the Alexandria database"}, "values": {"band_gap_eV": 2.69, "gap_type": "indirect, but nearly direct", "valence_top_at": "zone-boundary point k = (0.5, 0.5, −0.5)", "conduction_bottom_at": "zone-boundary point k = (1, 0, −0.5)", "least_direct_gap_eV": 2.71, "least_direct_gap_at": "zone-boundary point k = (0.5, 0.5, −0.5)", "sizes_of_the_largest_moments_within_atomic_spheres_μB": {"Ti": 0.81}}, "ground_state": {"method": "r²SCAN+U+rVV10", "program": "dft", "energy_above_hull_meV_per_atom": 59, "band_gap_eV": 1.52, "magnetic_order": "ferromagnetic", "kind_of_order_is_decided_in_this_method": false}, "notes_on_the_results": {"notes": ["Both edges belong to the majority spin.", "The remaining notes are on the crystal's structure and ground state.", "The crystal's relaxation moved far from the starting structure.", "The magnetic order is undecided, since the lowest states are too close to rank with confidence.", "The gap depends on the order: in r²SCAN+U+rVV10 and on the same k-points, another state, with opposed spins and no net moment, has a gap that is 0.06 eV wider."]}, "run_times": {"this_property": ["HSE06 single point with band energies (12 atoms, 24 k-points, bands at 4 k-points, spin-polarised): 47 s on 16 vCPUs (Intel Xeon)."]}}